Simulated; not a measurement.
{"formula": "Tl2NiMn2O6", "space_group": "R-3", "property": "band gap", "method": {"name": "HSE06, without phonons or spin–orbit coupling, but for the values that name the coupling", "program": "dft", "known_error": "In our tests on 44 magnetic insulators of 3d metals, HSE06 missed the measured gap, mostly an edge of absorption, by 0.7 eV on average, and was usually too wide."}, "notes": ["The least direct gap is taken within one spin.", "HSE06's band edges were sought on its k-mesh, at points where the ground state's bands lie at or near their edges, and where its own levels pointed to a narrower gap. So a place that symmetry doesn't fix is usually taken from those bands, and is only rough.", "That is with the moments along c, and is only an estimate, since a magnet's band edges may be other states in the two methods.", "Coordinates of k are in the reciprocal axes of the conventional cell.", "The remaining notes are on the crystal's structure and ground state.", "r²SCAN+U+rVV10 can choose the wrong magnetic order, or give one to a crystal that really has none."], "caution": "The crystal's structure or ground state is in some doubt; see the notes after the results.", "values": {"band_gap_eV": 1.59, "gap_type": "indirect", "valence_top_at": "Γ", "conduction_bottom_at": "near k = (0.34, 0.25, 0.81)", "least_direct_gap_eV": 2.22, "least_direct_gap_at": "Γ", "band_gap_with_spin_orbit_eV": 1.5, "sizes_of_the_largest_moments_within_atomic_spheres_μB": {"Mn": 2.69, "Ni": 1.64}}, "structure": {"cell": {"a": 4.997, "c": 22.272}, "sites": [["Tl", "6c", 0, 0, 0.1275], ["Ni", "3a", 0, 0, 0], ["Mn", "6c", 0, 0, 0.3333], ["O", "18f", 0, 0.3545, 0.9542]], "relaxed_in": "r²SCAN+U+rVV10 (U = 2.4 eV on Ni and 1.7 eV on Mn)", "starting_structure": "a calculated one, made by putting other elements into a structure from the Materials Project or the Crystallography Open Database and relaxing it with the learned potential PET-OMat"}, "ground_state": {"method": "r²SCAN+U+rVV10", "program": "dft", "energy_above_hull_meV_per_atom": 8, "band_gap_eV": 1.14, "band_gap_with_spin_orbit_eV": 1.04, "magnetic_order": "ferrimagnetic", "kind_of_order_is_decided_in_this_method": false}, "notes_on_the_results": {"notes": ["Both edges belong to the majority spin.", "The gap with spin–orbit coupling is HSE06's, less the 0.09 eV that the coupling takes from the gap in r²SCAN+U+rVV10 on this structure.", "The remaining notes are on the crystal's structure and ground state.", "The magnetic order is undecided, since the lowest states are too close to rank with confidence.", "The gap depends on the order: in r²SCAN+U+rVV10 and on the same k-points, another state, with opposed spins and no net moment, has a gap that is 0.15 eV wider."]}, "run_times": {"this_property": ["HSE06 single point with band energies (11 atoms, 49 k-points, bands at 4 k-points, spin-polarised): 40 s on 16 vCPUs (Intel Xeon).", "PBEsol+U single point (11 atoms, 25 k-points, spin-polarised): 6 s on 4 vCPUs (Intel Xeon Platinum 8488C).", "HSE06 single point (11 atoms, 49 k-points, spin-polarised): 29 s on 16 vCPUs (AMD EPYC).", "Together these used 19 vCPU-minutes."]}}